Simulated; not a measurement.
{"formula": "Sr2ZnGe3", "space_group": "Fmmm", "property": "relaxed structure and formation energy", "method": {"name": "r²SCAN", "program": "dft", "known_error": "On alloys and other crystals with few anions or none in our tests, it missed measured formation enthalpies by 0.05 eV per atom and volumes by 1.5% on average. Its competing phases and elements may have used any of our builds. Put on one zero, their energies agreed within 0.13 meV per atom in nine of ten, but about one magnetic run in fifty ended in another state."}, "notes": ["A learned potential took the relaxation's first steps, and DFT finished it. No distortion of lower symmetry was looked for, except any that an order of spins or orbitals brings, so the crystal may be unstable against one.", "The hull is built from a list of measured and predicted phases of these elements, in the same method. Most of those were relaxed by a learned potential and then loosely by DFT, which in a few left the potential's cell as it was.", "The states at the Fermi level are averaged over about 0.1 eV.", "A label such as Sr1 counts that element's sites, in the structure's order.", "The formation energy is relative to fcc Sr (ferromagnetic in r²SCAN, unlike the real metal; the moments lower that metal by about 8 meV per Sr atom), hcp Zn and diamond Ge.", "Our list of phases has no other structure of this formula, so none was compared."], "values": {"formation_energy_eV_per_atom": -0.579, "energy_above_hull_meV_per_atom": 26, "cohesive_energy_eV_per_atom": 3.36, "band_gap_eV": 0.0, "states_at_fermi_level_per_eV_per_atom": 0.38, "unenhanced_sommerfeld_coefficient_mJ_per_K2_per_mol_of_atoms": 0.89, "density_g_per_cm3": 5.17, "volume_Å3_per_atom": 24.54, "magnetic_order": "none", "dimensions_of_bonding": 3, "is_polar": false, "nearest_neighbours_Å": {"Zn–Ge": 2.4, "Sr–Ge": 3.35}, "neighbours": {"Sr1": "8 Ge (4 at 3.38 and 4 at 3.39 Å) and 4 Zn at 3.40 Å", "Sr2": "10 Ge (2 at 3.35, 4 at 3.38 and 4 at 3.43 Å) and 2 Zn at 3.45 Å", "Zn": "3 Ge (2 at 2.40 and 1 at 2.43 Å) and 6 Sr (4 at 3.40 and 2 at 3.45 Å)", "Ge1": "1 Zn at 2.43 Å, 2 Ge at 2.52 Å and 6 Sr (2 at 3.35 and 4 at 3.39 Å)", "Ge2": "1 Zn at 2.40 Å, 2 Ge at 2.49 and 2.52 Å and 6 Sr (4 at 3.38 and 2 at 3.43 Å)"}, "lowest_mixture_of_other_formulas": [{"formula": "Sr3Zn2Ge4", "space_group": "C2/m", "share_of_atoms": 0.75, "formation_energy_eV_per_atom": -0.615, "structure_is_from": "Alexandria"}, {"formula": "SrGe2", "space_group": "P-3m1", "share_of_atoms": 0.25, "formation_energy_eV_per_atom": -0.572, "structure_is_from": "the Materials Project"}], "energy_above_that_mixture_meV_per_atom": 26}, "structure": {"cell": {"a": 8.557, "b": 9.345, "c": 14.733}, "sites": [["Sr", "8f", 0.25, 0.25, 0.25], ["Sr", "8h", 0, 0.2401, 0], ["Zn", "8i", 0, 0, 0.3337], ["Ge", "8i", 0, 0, 0.1687], ["Ge", "16n", 0.243, 0, 0.4154]], "relaxed_in": "r²SCAN", "before_relaxation": {"source": "a calculated one from the Alexandria database", "space_group": "Fmmm", "cell": {"a": 8.654, "b": 9.308, "c": 14.999}, "sites": [["Sr", "8f", 0.25, 0.25, 0.25], ["Sr", "8h", 0, 0.2397, 0], ["Zn", "8i", 0, 0, 0.3335], ["Ge", "8i", 0, 0, 0.1687], ["Ge", "16n", 0.2431, 0, 0.4158]]}}, "notes_on_the_results": {"notes": ["The relaxed crystal is itself among the listed phases, one from Alexandria.", "No moments survive from a start with parallel spins."]}, "run_times": {"relaxation_and_ground_state": ["The learned potential PET-MAD, first guess at the structure, which DFT may not use (12 atoms): 19 s on 4 vCPUs (AMD EPYC).", "r²SCAN single point, 4 runs (12 atoms): from 19 s (128 k-points, light settings) to 33 s (128 k-points, spin-polarised, light settings) on 4 vCPUs (Intel Xeon), summing to 1.7 min.", "r²SCAN relaxation, 2 runs (12 atoms): 11 s (288 k-points, 4 steps) and 18 s (147 k-points, 5 steps) on 16 vCPUs.", "r²SCAN single point with band energies (12 atoms, 144 k-points, bands at 137 k-points): 10 s on 16 vCPUs (AMD EPYC).", "Together these used 19 vCPU-minutes."]}}